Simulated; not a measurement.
{"step": "Ni(NO)* → Ni* + NO*", "face": "NiAl(100)", "about": "Part of a network of reactions for the thermal atomic layer deposition of NiAl on itself. The slab was cut from the crystal at rev-vdW-DF2's lattice (a = 2.881 Å), and is 8.6 Å thick, with its lowest 57% of atoms held and Al outermost. In rev-vdW-DF2 its surface energy is 26% above that of the lowest face that was tried, (110), at chemical potentials midway between those of the film's equilibria with its two neighbouring solids. In rev-vdW-DF2's tests of this slab with Cl, CO and an adatom, a finer k-mesh than the energies' moved an energy of adsorption by up to 0.02 eV (1.4%), a wider cell (where the site was the same) by 0.007 eV (0.4%), and more held layers by 0.03 eV (1.9%), where the percentages are of those energies' mean size.", "method": "Plane-wave PAW DFT in our DFT code. rev-vdW-DF2 made the structures and vibrations, from starts that learned potentials proposed, and r²SCAN+rVV10, optB88-vdW and RPBE are single points on those structures. optB88-vdW is close kin to rev-vdW-DF2, so their agreement shows little, and RPBE has no dispersion, so it binds large fragments too weakly. A star marks what is adsorbed. Each fragment is alone in its cell on a clean face, where a film that grows is crowded and rough. Energies are electronic, with no zero-point energy unless they say so. The slab is Al48Ni36, with its lowest 48 atoms held, in a cell of 1.00 nm² by 25 Å, with a dipole correction. Its k-mesh is 2×2 shifted for structures and 3×3 shifted for energies, which are extrapolated from a Gaussian smearing of 0.2 eV. Each energy had a search for lower electronic states. rev-vdW-DF2's also tested for a magnet, and the other methods have spin only where it found one. Wavenumbers are with the slab held still, so by the reduced mass the stretch of a bond to one of its atoms is too low, by up to about half where that atom is much the lighter. Reactants and products are each at their lowest found, and apart, from runs that aren't among those timed here. Atoms count as bonded within 1.22 times the sum of their covalent radii plus 0.1 Å, and hollows of different stacking aren't told apart.", "search": "The learned potential PET-MAD began 18 scans and 40 guesses with the bonds half made, and refined the lowest, which it also tried at 24 other places. Another learned potential climbed from 32 copies of the lowest tops. DFT tried 3 of the lowest paths, and a lower one may exist. Moves between sites and conformers are taken to be faster than the step. One calculator jumped between all these structures, which is the likely cause of any warning on its trajectory's energy.", "known_errors": ["Against 15 barriers of small molecules on Ru, Rh, Ir and NiAl, derived from measurements (three are those of functionals that match molecular beams, one of them RPBE), the mean absolute error was 0.41 eV (46% of the mean size) in rev-vdW-DF2, 0.50 (55%) in r²SCAN+rVV10, 0.35 (39%) in optB88-vdW and 0.16 (18%) in RPBE. On average rev-vdW-DF2 put the 7 from the gas 0.56 eV (77%) too low, the 5 splittings on the surface 0.29 eV (31%) too low and the 3 recombinations 0.28 eV (22%) too high. In rev-vdW-DF2, 29 differences between them of over 0.2 eV (0.87 on average) were 58% off, and 86% had the right sign. So rev-vdW-DF2 missed our pass mark (0.2 eV and 25%, with differences under 50% off and 85% right in sign). RPBE met it. Trends between faces are barely tested. No measured case had a halogen, a precursor or a large ligand, or was on Mo or a silicide.", "In all 26 whole reactions that were checked against tabulated enthalpies (of metal halides, carbonyls and RuO₄), all four methods put the way from the gaseous precursor to the film too far uphill, by a mean 1.6 to 1.9 eV a molecule (47% to 57% of the mean size). Their spread doesn't show this error, and how it's shared among the steps is unknown.", "A random 162 steps were searched again on PET-MAD alone, about three times as hard and from another seed. In rev-vdW-DF2 its top was over 0.1 eV lower (about 14% of a typical barrier) in 24, and that much higher in 11. Only 10 of the lower ones were converged saddles that lead to the products, and those were at most 0.5 eV lower.", "As a test of the program alone, VASP made r²SCAN+rVV10 single points on the same structures for 1099 steps of smaller fragments without spin. Its barriers differed from our DFT code's by a mean 0.004 eV (0.6% of their mean size), and by at most 0.03."], "outcome": "The top is a saddle that was converged on DFT's forces, with a negative curvature along its mode. DFT relaxations from its two sides gave the structures before and after it. Those could stop at 0.05 eV/Å, so either may be a shelf and no true minimum.", "top_above_the_reactants_eV": {"rev-vdW-DF2": 0.92, "r²SCAN+rVV10": 1.11, "optB88-vdW": 0.83, "RPBE": 1.05, "range": "0.28 eV, 29% of their mean size (0.28 eV without RPBE)"}, "reaction_energy_eV": {"rev-vdW-DF2": -1.28, "r²SCAN+rVV10": -1.27, "optB88-vdW": -1.5, "RPBE": -0.89, "range": "0.61 eV, 49% of their mean size (0.23 eV without RPBE)", "signs": "agree"}, "rates": {"about": "By transition-state theory, at kT/h over the highest in free energy of the top and the two sides, with no tunnelling, diffusion or count of equivalent paths. Where two fragments meet, a constant is per site, and is to be multiplied by both coverages. The adsorbate's atoms vibrate harmonically on a rigid slab, with imaginary modes and those under 50 cm⁻¹ raised to that, which understates the entropy of what is loosely bound.", "°C": [200, 300, 400], "forward": {"rev-vdW-DF2_zero_point_change_to_the_top_eV": -0.06, "rev-vdW-DF2_prefactor_over_the_top_at_300_°C_per_s": "2.5e+12", "log10_rate_constant_per_s": {"rev-vdW-DF2": [3.2, 4.9, 6.0], "r²SCAN+rVV10": [1.2, 3.2, 4.6], "optB88-vdW": [4.1, 5.6, 6.7], "RPBE": [1.9, 3.7, 5.1], "range": [2.9, 2.4, 2.1], "range_without_RPBE": [2.9, 2.4, 2.1]}}, "backward": {"rev-vdW-DF2_zero_point_change_to_the_top_eV": -0.02, "rev-vdW-DF2_prefactor_over_the_top_at_300_°C_per_s": "3.4e+13", "log10_rate_constant_per_s": {"rev-vdW-DF2": [-9.8, -5.6, -2.8], "r²SCAN+rVV10": [-11.7, -7.3, -4.1], "optB88-vdW": [-11.2, -6.9, -3.8], "RPBE": [-7.0, -3.4, -0.8], "range": [4.7, 3.9, 3.3], "range_without_RPBE": [1.9, 1.7, 1.3]}}}, "in_rev-vdW-DF2": {"apart": {"Ni(NO)*": "Ni to 4 Al and 1 Ni", "Ni*": "Ni to 4 Al", "NO*": "N to 2 Al; O to 2 Al"}, "along_the_path": {"before": {"eV_against_the_top_on_the_structures_mesh": -0.94, "parting_Ni1–N2_Å": 1.66, "bonded": "Ni to 4 Al and 1 Ni"}, "top": {"eV_against_the_top_on_the_structures_mesh": 0.0, "parting_Ni1–N2_Å": 2.36, "bonded": "Ni to 4 Al and 1 Ni; N to 2 Al"}, "after": {"eV_against_the_top_on_the_structures_mesh": -0.27, "parting_Ni1–N2_Å": 3.39, "bonded": "Ni to 4 Al; N to 2 Al"}}, "at_the_top": {"bonds_to_the_slab_Å": {"Ni1–Al(s)": [2.3, 2.32, 2.4, 2.42], "Ni1–Ni(s)": [2.78], "N2–Al(s)": [2.01, 2.25]}, "own_bonds_Å": {"N2–O3": 1.24}, "bader_charge_e": -2.54, "bader_charges_e": {"Ni1": -1.45, "N2": -0.65, "O3": -0.45}, "work_function_eV": {"clean": 4.22, "with_it": 4.74}, "d_band_centre_of_the_bonded_atoms_when_clean_eV": -1.98, "largest_move_of_a_slab_atom_Å": 0.29, "wavenumbers_cm-1": "127i 80 132 177 191 231 257 333 1303", "structure_Å": "Ni1 0.00 0.00 1.25; N2 0.44 2.29 1.57; O3 0.09 2.54 2.73; Ni(s) -0.08 -0.20 -1.52; Al(s) 0.27 -2.11 0.14; Al(s) -0.55 1.77 -0.10; Al(s) 1.94 0.19 0.01; Al(s) -2.04 -0.59 0.11; Al(s) 1.10 3.88 0.11"}}, "run_times": ["a search for a fragment's poses with the learned potential PET-MAD (87 atoms): 637 s on 16 vCPUs (Intel Xeon).", "a search for a step's saddles with the learned potential PET-MAD (87 atoms): 1,728 s on 16 vCPUs (Intel Xeon).", "rev-vdW-DF2 search for a saddle and its ends in our DFT code, with the learned potential PET-MAD choosing the steps, 2 runs (87 atoms): 606 to 2,972 s each on 16 vCPUs (AMD EPYC, Intel Xeon).", "rev-vdW-DF2 relaxation of a slab in our DFT code (84 atoms): 53 s on 16 vCPUs (Intel Xeon).", "rev-vdW-DF2 single point on a slab in our DFT code, with a search for lower electronic states, 3 runs (84 to 87 atoms): 25 to 516 s each on 16 vCPUs (AMD EPYC, Intel Xeon).", "r²SCAN+rVV10 single point on a slab in our DFT code, with a search for lower electronic states, 2 runs (84 to 87 atoms): 214 to 328 s each on 16 vCPUs (Intel Xeon).", "optB88-vdW single point on a slab in our DFT code, with a search for lower electronic states, 2 runs (84 to 87 atoms): 37 to 169 s each on 16 vCPUs (AMD EPYC, Intel Xeon).", "RPBE single point on a slab in our DFT code, with a search for lower electronic states, 2 runs (84 to 87 atoms): 37 to 58 s each on 16 vCPUs (AMD EPYC, Intel Xeon).", "searches for saddles and their ends with a learned potential, and not DFT (87 atoms): 20 s on one shared H100.", "rev-vdW-DF2 force constants of an adsorbate by finite differences in our DFT code (87 atoms): 645 s on 16 vCPUs (Intel Xeon)."]}